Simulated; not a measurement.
{"formula": "Sr2TiO4", "space_group": "I4/mmm", "property": "the gap in a hybrid whose exact exchange follows the crystal's screening at every distance", "method": {"name": "a range-separated dielectric-dependent hybrid, starting from the crystal as relaxed in r²SCAN", "program": "dft", "run_in": "DD-RSH-CAM with spin–orbit coupling", "in_general": "DD-RSH-CAM (Chen et al., 2018, Phys. Rev. Materials 2, 073803) has full exact exchange at short range, and at long range a share 1/ε∞, by r²SCAN. Elements beyond Ni bring spin–orbit coupling, except beside some lanthanides. Zero-point motion is omitted. On 37 semiconductors without O or Cu, at measured cells, its mean error was 0.16 eV, and plain HSE06's 0.22. Many oxides' gaps are 0.5 to 1 eV too wide. The DFT code gives the permittivity, the screening and the levels. Our own scripts fit the range, and find the band edges, taking levels between the k-mesh's points from a like hybrid of shorter range.", "caveats": ["Where a band edge is made of d levels whose shell isn't full, DD-RSH-CAM's gap can be far too wide: by 1 to 3 eV in the monoxides from MnO to NiO (Liu et al., 2020, J. Phys.: Condens. Matter 32, 015502). In our tests it is 0.7 eV too wide in TiO₂, whose shell is empty, and in LiCoO₂, whose cobalt has no moment, it is 6.5 eV where HSE06 gives 4.2."]}, "notes": ["The DFT code calculated the crystal as relaxed in r²SCAN, with no atom moved, and made its orbitals self-consistent in the dielectric-dependent hybrid DD-RSH-CAM. Here its share of exact exchange falls from 100% at short range to 22.0% at long range, and the rest is PBE's. The share is half way down when two electrons are 0.34 Å apart.", "Where a band edge is made of d levels whose shell isn't full, DD-RSH-CAM's gap can be far too wide: by 1 to 3 eV in the monoxides from MnO to NiO (Liu et al., 2020, J. Phys.: Condens. Matter 32, 015502). In our tests it is 0.7 eV too wide in TiO₂, whose shell is empty, and in LiCoO₂, whose cobalt has no moment, it is 6.5 eV where HSE06 gives 4.2."], "structure": {"cell": {"a": 3.889, "c": 12.586}, "sites": [["Sr", "4e", 0, 0, 0.3547], ["Ti", "2a", 0, 0, 0], ["O", "4c", 0, 0.5, 0], ["O", "4e", 0, 0, 0.1578]], "relaxed_in": "r²SCAN", "starting_structure": "a measured one from the Crystallography Open Database"}, "values": {"band_gap_by_DD-RSH-CAM_in_eV": 4.83, "excess_of_the_least_direct_gap_over_the_band_gap_by_DD-RSH-CAM_in_eV": 0.21, "electronic_permittivity_by_r²SCAN": 4.55, "inverse_range_of_the_screening_in_Å⁻¹": 1.41}, "notes_on_the_results": {"notes": ["The share at long range is the inverse of the electronic permittivity, which by perturbation theory in r²SCAN is 4.55, the mean of the principal values 4.40, 4.62 and 4.62.", "The inverse range, μ = 1.41 Å⁻¹, is fitted to the screening, as calculated at 384 wavevectors in the random-phase approximation on r²SCAN's bands.", "Band gap in DD-RSH-CAM, with spin–orbit coupling: 4.83 eV, indirect, from the zone-boundary point k = (0.5, 0.5, 0) to Γ. The least direct gap is 5.04 eV, at Γ. Without the coupling the band gap is the same. Here k is in the reciprocal axes of the conventional cell."]}, "run_times": {"this_calculation": ["r²SCAN DFPT permittivity and Born charges with their ground state (7 atoms, 147 k-points, 256-point k-mesh for the field's response in a reduced basis): 1.8 min on 4 vCPUs (AMD EPYC).", "RPA@r²SCAN dielectric matrix at one q-point with its ground state (7 atoms, 9 k-points, 854 empty bands, 150 eV screening cutoff): 9 s on 4 vCPUs (Intel Xeon).", "DD-RSH-CAM single point (7 atoms, 147 k-points): 57 s on 16 vCPUs (Intel Xeon).", "DD-RSH-CAM's screened stand-in single point with band energies (7 atoms, 147 k-points, bands at 7 k-points): 38 s on 16 vCPUs (AMD EPYC).", "r²SCAN+SOC single point with band energies (7 atoms, 75 k-points, with a search for the band edges over many further k-points): 30 s on 16 vCPUs (Intel Xeon).", "DD-RSH-CAM+SOC single point (7 atoms, 147 k-points): 48 s on 16 vCPUs (AMD EPYC).", "DD-RSH-CAM's screened stand-in+SOC single point with band energies (7 atoms, 147 k-points, bands at 1 k-point): 81 s on 16 vCPUs (Intel Xeon).", "Together these used 75 vCPU-minutes."]}}